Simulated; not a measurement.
{"formula": "CaScIn6", "space_group": "P4/mmm", "property": "relaxed structure and formation energy", "method": {"name": "r²SCAN", "program": "dft", "known_error": "On alloys and other crystals with few anions or none in our tests, it missed measured formation enthalpies by 0.05 eV per atom and volumes by 1.5% on average. Its competing phases and elements may have used any of our builds. Put on one zero, their energies agreed within 0.13 meV per atom in nine of ten, but about one magnetic run in fifty ended in another state."}, "notes": ["A learned potential took the relaxation's first steps, and DFT finished it. No distortion of lower symmetry was looked for, except any that an order of spins or orbitals brings, so the crystal may be unstable against one.", "The hull is built from a list of measured and predicted phases of these elements, in the same method. Most of those were relaxed by a learned potential and then loosely by DFT, which in a few left the potential's cell as it was.", "In our tests the cohesive energies of 22 transition metals missed by 0.4 eV per atom on average, and a compound carries its elements' errors in proportion.", "The states at the Fermi level are averaged over about 0.1 eV.", "A label such as In1 counts that element's sites, in the structure's order.", "The formation energy is relative to fcc Ca, hcp Sc (ferromagnetic in r²SCAN, unlike the real metal; the moments lower that metal by about 40 meV per Sc atom) and tetragonal In.", "Our list of phases has no other structure of this formula, so none was compared."], "values": {"formation_energy_eV_per_atom": -0.399, "energy_above_hull_meV_per_atom": 26, "cohesive_energy_eV_per_atom": 2.96, "band_gap_eV": 0.0, "states_at_fermi_level_per_eV_per_atom": 0.48, "unenhanced_sommerfeld_coefficient_mJ_per_K2_per_mol_of_atoms": 1.12, "density_g_per_cm3": 6.68, "volume_Å3_per_atom": 24.06, "magnetic_order": "none", "dimensions_of_bonding": 3, "is_polar": false, "nearest_neighbours_Å": {"In–In": 3.18, "Sc–In": 3.18, "Ca–In": 3.25}, "neighbours": {"Ca": "12 In (4 at 3.25 and 8 at 3.29 Å) [cuboctahedron]", "Sc": "12 In (8 at 3.18 and 4 at 3.25 Å) [cuboctahedron]", "In1": "4 Ca at 3.25 Å and 8 In at 3.29 Å [cuboctahedron]", "In2": "8 In at 3.18 Å and 4 Sc at 3.25 Å [cuboctahedron]", "In3": "2 Sc at 3.18 Å, 8 In (2 at 3.18, 4 at 3.25 and 2 at 3.29 Å) and 2 Ca at 3.29 Å [cuboctahedron]"}, "lowest_mixture_of_other_formulas": [{"formula": "ScIn4", "space_group": "Im-3m", "share_of_atoms": 0.625, "formation_energy_eV_per_atom": -0.324, "structure_is_from": "our own calculations"}, {"formula": "CaIn2", "space_group": "P6_3/mmc", "share_of_atoms": 0.375, "formation_energy_eV_per_atom": -0.594, "structure_is_from": "the Materials Project"}], "energy_above_that_mixture_meV_per_atom": 26}, "structure": {"cell": {"a": 4.591, "c": 9.131}, "sites": [["Ca", "1a", 0, 0, 0], ["Sc", "1b", 0, 0, 0.5], ["In", "1c", 0.5, 0.5, 0], ["In", "1d", 0.5, 0.5, 0.5], ["In", "4i", 0, 0.5, 0.2582]], "relaxed_in": "r²SCAN", "before_relaxation": {"source": "a calculated one from the Alexandria database", "space_group": "P4/mmm", "cell": {"a": 4.619, "c": 9.267}, "sites": [["Ca", "1a", 0, 0, 0], ["Sc", "1b", 0, 0, 0.5], ["In", "1c", 0.5, 0.5, 0], ["In", "1d", 0.5, 0.5, 0.5], ["In", "4i", 0, 0.5, 0.2585]]}}, "notes_on_the_results": {"notes": ["The relaxed crystal is itself among the listed phases, one from Alexandria.", "No lower state came from starting with parallel or opposed spins."]}, "run_times": {"relaxation_and_ground_state": ["The learned potential PET-MAD, first guess at the structure, which DFT may not use (8 atoms): 13 s on 4 vCPUs (AMD EPYC).", "r²SCAN single point, 11 runs: from 8 s (8 atoms, 192 k-points, light settings) to 31 s (16 atoms, 98 k-points, spin-polarised, light settings) on 4 vCPUs, summing to 3.0 min.", "r²SCAN single point (16 atoms, 128 k-points, spin-polarised, light settings): 13 s on 16 vCPUs (AMD EPYC).", "r²SCAN relaxation (8 atoms, 192 k-points, 4 steps): 23 s on 4 vCPUs (Intel Xeon).", "r²SCAN single point with band energies (8 atoms, 216 k-points, bands at 121 k-points): 30 s on 4 vCPUs (AMD EPYC).", "Together these used 20 vCPU-minutes."]}}